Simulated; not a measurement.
{"formula": "MoP4", "space_group": "C2/c", "property": "surface energy and work function", "of": {"face": "(1 1 0)", "terminations": ["2 P, with P at 0.58 Å beneath it as cut", "P, with P at 0.85 Å and MoP at 1.44 Å beneath it as cut"]}, "method": {"name": "r²SCAN on a slab", "program": "dft", "known_error": "In our r²SCAN tests, work functions were 0.2 eV too low on average and up to 0.7 (37 faces of 16 crystals), and five elements' mean surface energies within 21% of measurement; compounds' are untested."}, "notes": ["The surface stress is rough: in our test on one face of a metal, it went from 0.8 to 1.9 N/m with the mesh and the thickness.", "The cut breaks 11.2 P–P (2.20 to 2.24 Å) and 2.8 Mo–P (2.46 Å) bonds per nm², for the two new faces together.", "The slab's two sides differ, so its energy and stress are their means, and any pair of numbers is in the order of the terminations.", "The slab is bare and stoichiometric. A learned potential (PET-OMat) chose its cut and starting positions, from which r²SCAN relaxed it, with its middle held. A reconstruction may have been missed, and no other thickness was tried.", "The remaining notes are on the crystal's structure and ground state.", "The measured crystal that matches it was made under high pressure, and may be only metastable at normal pressure."], "structure": {"cell": {"a": 5.324, "b": 11.167, "c": 5.861, "beta": 110.8}, "sites": [["Mo", "4e", 0, 0.0595, 0.25], ["P", "8f", 0.222, 0.2769, 0.811], ["P", "8f", 0.2207, 0.4064, 0.3164]], "relaxed_in": "r²SCAN", "starting_structure": "a measured one from the Crystallography Open Database", "slab": {"atoms": 30, "thickness_A": 13.6, "surface_cell": {"a": 5.86, "b": 6.19, "gamma": 81.2}}}, "values": {"mean_surface_energy_J_per_m2": 1.35, "work_function_eV": [5.26, 5.16], "mean_tensile_surface_stress_averaged_over_directions_N_per_m": 1.5, "outer_atoms_move_out_from_slab_middle_A": [{"P": {"least": -0.12, "greatest": 0.01}}, {"P": -0.2}]}, "ground_state": {"method": "r²SCAN", "program": "dft", "energy_above_hull_meV_per_atom": 0, "magnetic_order": "none"}, "notes_on_the_results": {"notes": ["Another cut of this face gives 1.34 J/m²."]}, "run_times": {"this_property": ["The learned potential PET-OMat, first guess at the structure, which DFT may not use (10 atoms): 13 s on 4 vCPUs (AMD EPYC).", "The learned potential PET-OMat, screening and relaxations of candidate slabs, 4 runs (at most 112 atoms): from 53 s (1 face) to 3.4 min (14 faces) on 16 vCPUs, summing to 6.9 min.", "r²SCAN relaxation in a fixed cell, 4 runs (cell with vacuum): from 31 s (30 atoms, 42 k-points, 6 steps) to 64 s (30 atoms, 42 k-points, 7 steps) on 16 vCPUs (AMD EPYC), summing to 3.2 min.", "r²SCAN single point, 8 runs: from 20 s (10 atoms, 1,188 k-points) to 50 s (60 atoms, 50 k-points, cell with vacuum) on 16 vCPUs (AMD EPYC), summing to 4.8 min.", "Together these used 4.0 vCPU-hours.", "These runs were for 4 cuts of its faces together."]}}